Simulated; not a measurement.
{"formula": "PdPt4Sb", "space_group": "P-1", "property": "electric field gradients and quadrupole couplings", "method": {"name": "r²SCAN", "program": "our DFT code", "known_error": "These runs use's own PAW data, which differ from the ground state's."}, "notes": ["The gradients are for atoms at rest. Vzz is the tensor's principal value of largest size. A coupling is the size of eQVzz/h, for the isotope's tabulated quadrupole moment Q (Stone, IAEA, INDC(NDS)-0833, 2021). A site's number counts its element's sites in the structure's order.", "Spin–orbit coupling is left out, which can move the gradients at and beside Pt and Sb. In our tests it moved some heavy elements' by next to nothing, and Bi's in Bi₂Se₃ by over half."], "caution": "Some of these results are doubtful; see the notes after them.", "values": {"sites": {"Pd": {"Vzz_1e21_V_per_m2": 4.4, "asymmetry": 0.66, "isotope": "105Pd", "quadrupole_coupling_size_MHz": 70.3, "highest_NQR_line_MHz": 19.7}, "Pt1": {"Vzz_1e21_V_per_m2": -10.6, "asymmetry": 0.72, "Vzz_axis": "at 87° to its shortest bond (to Sb)"}, "Pt2": {"Vzz_1e21_V_per_m2": -4.6, "asymmetry": 0.37, "Vzz_axis": "at 65° to its shortest bond (to Sb)"}, "Pt3": {"Vzz_1e21_V_per_m2": -7.16, "asymmetry": 0.07, "Vzz_axis": "at 36° to its shortest bond (to Pt)"}, "Pt4": {"Vzz_1e21_V_per_m2": 9.06, "asymmetry": 0.79, "Vzz_axis": "at 28° to its shortest bond (to Sb)"}, "Sb": {"Vzz_1e21_V_per_m2": -10.5, "asymmetry": 0.48, "isotope": "121Sb", "quadrupole_coupling_size_MHz": 138, "highest_NQR_line_MHz": 39.7}}}, "structure": {"cell": {"a": 4.928, "b": 6.293, "c": 6.482, "alpha": 83.03, "beta": 82.65, "gamma": 78.89}, "sites": [["Pd", "2i", 0.1248, 0.4674, 0.2893], ["Pt", "2i", 0.1341, 0.1252, 0.6332], ["Pt", "2i", 0.1014, 0.7817, 0.9499], ["Pt", "2i", 0.365, 0.6965, 0.5472], ["Pt", "2i", 0.4017, 0.3534, 0.8815], ["Sb", "2i", 0.3556, 0.049, 0.2409]], "relaxed_in": "r²SCAN", "starting_structure": "a calculated one from the Alexandria database"}, "ground_state": {"method": "r²SCAN", "program": "our DFT code", "energy_above_hull_meV_per_atom": 93, "magnetic_order": "none"}, "notes_on_the_results": {"notes": ["By Löwdin's projections in our DFT code, Pt1's d orbitals hold 9.08 electrons, and dxy + dx²−y² − (dxz + dyz)/2 − dz² is −0.04, with z along the axis of Vzz; Pt3's d orbitals hold 9.07 electrons, and dxy + dx²−y² − (dxz + dyz)/2 − dz² is +0.01, with z along the axis of Vzz; Pt4's d orbitals hold 9.06 electrons, and dxy + dx²−y² − (dxz + dyz)/2 − dz² is +0.07, with z along the axis of Vzz. These counts move charge from anions to cations, so they compare only between sites with like neighbours, and to about 0.03 electron. A positive imbalance makes Vzz more positive, but uneven p orbitals, which aren't counted, often outweigh it.", "The gradient at Pd, Pt1, Pt2, Pt3 and Pt4 is what is left of large parts that cancel. In our repeats of gradients over 0.3 × 10²¹ V/m² that passed our other checks, our DFT code's and VASP's sizes differed by over a quarter at 3 of 36 sites of Pd.", "At Pd and Sb, a coarser mesh of k-points may change the gradient by up to a quarter, or by 0.04 × 10²¹ V/m² where it is small.", "We haven't compared a gradient at Pt1, Pt2, Pt3 and Pt4 with measurement, so the known error doesn't cover it."]}, "run_times": {"this_property": ["Our DFT code, r²SCAN single point with electric field gradients (12 atoms, 1,040 k-points): 81 s on 16 vCPUs (Intel Xeon).", "Our DFT code, r²SCAN single point with electric field gradients on a coarser k-mesh as a check (12 atoms, 480 k-points): 22 s on 16 vCPUs (Intel Xeon).", "Our DFT code, r²SCAN single point (12 atoms, 480 k-points): 39 s on 16 vCPUs (Intel Xeon).", "Together these used 38 vCPU-minutes."]}}